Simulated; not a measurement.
{"formula": "C26H28Cl2CuN4O8", "space_group": "P-1", "property": "effective masses", "method": {"name": "r²SCAN+rVV10 without spin–orbit coupling or phonons, as the bare bands' conductivity masses, averaged over each edge's carriers at 300 K", "program": "The DFT code and BoltzTraP2 26.3.1"}, "notes": ["A carrier's mass is the harmonic mean over directions.", "The distance to the next band is the least at one k-point, among the states within 0.1 eV of the edge.", "A density-of-states mass is that of one band with both spins which would hold as many carriers.", "The moments are held in their order, which a real crystal may have lost at 300 K. Another order, even of nearly the same energy, can halve or double a heavy mass.", "Values are capped at 50 mₑ. A heavier mass is only rough, and the interpolation's noise can make it far too light.", "Coordinates of k are in the reciprocal axes of the conventional cell.", "The remaining notes are on the crystal's structure and ground state.", "r²SCAN binds monovalent Cu in oxides too weakly against divalent Cu and the metal, by about 0.1 eV for each Cu atom in our test against measurement. So it makes Cu₂O unstable against CuO and Cu, though the real one is stable. r²SCAN binds monovalent Cu in halides too weakly against divalent Cu and the metal, by 0.3 to 0.5 eV for each Cu atom in our tests against measurement. So it makes the real CuCl, CuBr and CuI unstable, and halides with less Cu too stable.", "Without a U, the gap in r²SCAN+rVV10 of a compound with moments on an open d shell can be several times too narrow.", "r²SCAN+rVV10 can choose the wrong magnetic order, or give one to a crystal that really has none."], "caution": "Some of these results are doubtful; see the notes after them.", "structure": {"cell": {"a": 6.968, "b": 8.849, "c": 11.016, "alpha": 106.29, "beta": 94.05, "gamma": 102.26}, "sites": [["N", "2i", 0.2726, 0.9258, 0.6808], ["N", "2i", 0.443, 0.1708, 0.7893], ["H", "2i", 0.0115, 0.7435, 0.6449], ["H", "2i", 0.1252, 0.3392, 0.808], ["H", "2i", 0.1994, 0.6931, 0.5539], ["H", "2i", 0.1336, 0.8539, 0.4131], ["H", "2i", 0.1462, 0.5525, 0.0441], ["H", "2i", 0.2, 0.6388, 0.2102], ["H", "2i", 0.2138, 0.0737, 0.3101], ["H", "2i", 0.2165, 0.7479, 0.8433], ["H", "2i", 0.3772, 0.9879, 0.8811], ["H", "2i", 0.4028, 0.692, 0.7544], ["H", "2i", 0.4064, 0.3453, 0.4304], ["H", "2i", 0.4697, 0.7224, 0.0166], ["H", "2i", 0.4644, 0.5845, 0.3377], ["H", "2i", 0.4962, 0.5874, 0.1049], ["Cu", "1a", 0, 0, 0], ["C", "2i", 0.1352, 0.5102, 0.727], ["C", "2i", 0.1251, 0.7966, 0.1091], ["C", "2i", 0.1709, 0.7539, 0.6491], ["C", "2i", 0.2206, 0.9747, 0.4664], ["C", "2i", 0.2232, 0.6629, 0.1199], ["C", "2i", 0.2428, 0.683, 0.7481], ["C", "2i", 0.2663, 0.0975, 0.4102], ["C", "2i", 0.2899, 0.0162, 0.5958], ["C", "2i", 0.3651, 0.0225, 0.795], ["C", "2i", 0.3775, 0.2542, 0.4797], ["C", "2i", 0.4001, 0.1727, 0.6651], ["C", "2i", 0.4408, 0.6935, 0.1044], ["C", "2i", 0.4482, 0.2952, 0.6084], ["O", "2i", -0.0201, 0.8172, 0.1672], ["O", "2i", 0.001, 0.5673, 0.3575], ["O", "2i", 0.1918, 0.8807, 0.0378], ["O", "2i", 0.2054, 0.4536, 0.8157], ["Cl", "2i", 0.2029, 0.2356, 0.1317]], "relaxed_in": "r²SCAN+rVV10", "starting_structure": "a measured one from the Crystallography Open Database"}, "values": {"electron_mass_mₑ": 15, "electron_masses_by_direction_mₑ": {"along b": 5.1, "at 23° from [111]": "over 50", "at 15° from [10−1]": "over 50"}, "electron_density_of_states_mass_mₑ": 8.2, "effective_density_of_conduction_states_at_300_K_per_cm3": 5.9e+20, "conduction_bottom_at": "zone-boundary point k = (0, 0.5, −0.5)", "distance_to_the_next_conduction_band_of_its_spin_eV": 1.46, "distance_to_the_conduction_bottom_of_the_other_spin_eV": 1.53, "hole_mass_mₑ": 10, "hole_masses_by_direction_mₑ": {"along b": 3.5, "at 22° from [111]": "over 50", "at 17° from [10−1]": "over 50"}, "hole_density_of_states_mass_mₑ": 7.4, "effective_density_of_valence_states_at_300_K_per_cm3": 5e+20, "valence_top_at": "zone-boundary point k = (0.5, 0, 0)", "distance_to_the_next_valence_band_of_its_spin_eV": 0.66, "distance_to_the_valence_top_of_the_other_spin_eV": 0.65}, "ground_state": {"method": "r²SCAN+rVV10", "program": "dft", "energy_above_hull_meV_per_atom": 183, "magnetic_order": "ferromagnetic", "kind_of_order_is_decided_in_this_method": false}, "notes_on_the_results": {"notes": ["Electrons, whose edge lies at the zone-boundary point k = (0, 0.5, −0.5): 5.10 mₑ along b, 1300 at 23° from [111] and 6500 at 15° from [10−1], with a harmonic mean of 15.2. Their density-of-states mass, that of one band with both spins which would hold as many carriers as all their valleys do, is 8.16 mₑ. At the edge's own wavevector, the next band of its spin lies 1.56 eV higher. Among the states within 0.1 eV of the edge, that vertical distance falls to about 1.46 eV. The other spin's edge lies about 1.53 eV higher.", "Holes, whose edge lies at the zone-boundary point k = (0.5, 0, 0): 3.47 mₑ along b, 2200 at 22° from [111] and 13000 at 17° from [10−1], with a harmonic mean of 10.4. Their density-of-states mass, that of one band with both spins which would hold as many carriers as all their valleys do, is 7.37 mₑ. At the edge's own wavevector, the next band of its spin lies 0.75 eV lower. Among the states within 0.1 eV of the edge, that vertical distance falls to about 0.66 eV. The other spin's edge lies about 0.65 eV lower.", "HSE06 puts the valence top at zone-boundary point k = (0, 0, 0.5), so the holes' masses may differ from these.", "The gap of these bands, 1.56 eV, is well under HSE06's, 3.51, but HSE06 can overstate the gaps of such compounds, so either may be the nearer.", "The remaining notes are on the crystal's structure and ground state.", "Its volume ends 6% smaller than in the measured structure from which it began. The calculation leaves out thermal and zero-point expansion.", "The magnetic order is undecided, since the lowest states are too close to rank with confidence.", "The gap depends on the order: in r²SCAN+rVV10 and on the same k-points, another state, with opposed spins and no net moment, has a gap that is 0.08 eV wider."], "on_the_method": {"known_error": "We have no test on magnets or on crystals of molecules or on bands as narrow as its electrons' and holes', whose masses depend strongly on the functional, and whose real carriers often hop as small polarons."}}, "run_times": {"this_property": ["r²SCAN+rVV10 single point with band energies, 5 runs (69 atoms, 72 k-points, spin-polarised): from 72 s (bands at 1 k-point) to 3.0 min (bands at 320 k-points) on 16 vCPUs, summing to 11 min.", "BoltzTraP2, band interpolation and Boltzmann transport (69 atoms, 2 bands, 312 irreducible k-points): 2 s on 4 vCPUs (Intel Xeon).", "Together these used 2.9 vCPU-hours."]}}